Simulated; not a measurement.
{"formula": "RuP4", "space_group": "P-1", "property": "relaxed structure and ground state", "method": {"name": "PBE0", "program": "dft", "in_general": "The crystal is relaxed with density functional theory in a plane-wave PAW code, using PBE0, a hybrid functional with a quarter of exact exchange, with spin. DFT starts from a learned potential's guess (PET-MAD or PET-OMat) where that lies near the starting structure, and from the starting structure too where the guess goes far. A few collinear magnetic orders are tried wherever a moment survives, and the relaxation keeps the starting symmetry unless such an order lowers it. All this is at 0 K, for perfectly ordered crystals, without zero-point energy, spin–orbit coupling, a Hubbard U or long-range dispersion forces. Here r²SCAN relaxes each crystal first and searches its magnetic orders. PBE0 then relaxes it again on a coarser k-mesh, and its energy is corrected to the usual mesh by the change that r²SCAN shows between the two. In HSE06, where we tested it, that leaves an error of about 2 meV per atom in an insulator, and up to 20 in a metal. Where both functionals give a crystal no moments and a gap of over 0.15 eV, and r²SCAN shows that the coarser mesh displaces its structure, that is corrected in the same way.", "caveats": ["Here k is in the reciprocal axes of the conventional cell. PBE0 is meant for wide gaps. In our tests, those that it put under 5 eV were 0.5 eV too wide on average, though ZnO's and AgCl's were a little too narrow."]}, "structure": {"cell": {"a": 4.704, "b": 7.139, "c": 7.507, "alpha": 111.17, "beta": 90.37, "gamma": 100.41}, "sites": [["Ru", "1a", 0, 0, 0], ["Ru", "2i", 0.0586, 0.6267, 0.3287], ["P", "2i", 0.1786, 0.1615, 0.7855], ["P", "2i", 0.2052, 0.7036, 0.8746], ["P", "2i", 0.2727, 0.428, 0.4515], ["P", "2i", 0.3417, 0.9141, 0.5632], ["P", "2i", 0.392, 0.1694, 0.2322], ["P", "2i", 0.4023, 0.6317, 0.0982]], "relaxed_in": "PBE0", "starting_structure": "a measured one from the Crystallography Open Database", "before_relaxation": {"space_group": "P-1", "cell": {"a": 4.713, "b": 7.145, "c": 7.519, "alpha": 111.08, "beta": 90.35, "gamma": 100.48}, "sites": [["Ru", "1a", 0, 0, 0], ["Ru", "2i", 0.0583, 0.6206, 0.3286], ["P", "2i", 0.178, 0.1622, 0.7852], ["P", "2i", 0.2048, 0.7039, 0.8751], ["P", "2i", 0.2729, 0.4271, 0.4511], ["P", "2i", 0.3405, 0.9144, 0.563], ["P", "2i", 0.3914, 0.1679, 0.2315], ["P", "2i", 0.4021, 0.6317, 0.099]]}}, "values": {"volume_Å3_per_atom": 15.37, "density_g_per_cm3": 4.86, "formation_energy_eV_per_atom": -0.637, "band_gap_eV": 2.62, "least_direct_gap_eV": 2.84, "magnetic_order": "none"}, "measured": ["Measured at an unlisted temperature: a = 4.713 Å, b = 7.145 Å, c = 7.519 Å, α = 111.08°, β = 90.35° and γ = 100.48° (Braun and Jeitschko, Zeitschrift für anorganische und allgemeine Chemie 445, 157, 1978; COD 1534314). The relaxed volume is 0.5% smaller. In the measured cell, the relaxed fractional coordinates put every atom within 0.05 Å of its measured place."], "notes_on_the_results": {"notes": ["Relaxed RuP₄: space group P-1, 15 atoms in the primitive cell, 15.37 Å³ per atom, 4.86 g/cm³", "Neighbours: Ru1 and Ru2 have 6 P at 2.31 to 2.41 Å [RuP₆ octahedron, angles 78 to 99°]. P1, P2 and P3 have 2 P at 2.15 to 2.23 Å and 2 Ru at 2.31 to 2.41 Å. P4, P5 and P6 have 3 P at 2.15 to 2.28 Å and 1 Ru at 2.34 to 2.38 Å. The shortest Ru–Ru distance is 3.63 Å.", "Formation energy: −0.637 eV per atom, from hcp Ru (space group P6_3/mmc) and black P (space group Cmce; measured enthalpies usually start from red P or else from white P, which lies higher).", "Magnetism: no moments.", "r²SCAN had relaxed the crystal to 15.61 Å³ per atom.", "Band gap (PBE0): 2.62 eV, indirect, from a point near k = (−0.25, 0.38, 0.26) to a point near k = (−0.19, 0.06, 0.37). At their nearest, the two edges' k-points lie 0.29 Å⁻¹ apart. The least direct gap is 2.84 eV, at a point near k = (−0.22, 0.31, 0.22). On this structure r²SCAN's gap is 1.35 eV, and its least direct gap is 1.54 eV. Here k is in the reciprocal axes of the conventional cell. PBE0 is meant for wide gaps. In our tests, those that it put under 5 eV were 0.5 eV too wide on average, though ZnO's and AgCl's were a little too narrow."]}, "run_times": {"this_calculation": ["r²SCAN single point, 3 runs (15 atoms): from 6 s (180 k-points) to 14 s (288 k-points) on 16 vCPUs, summing to 29 s.", "r²SCAN single point (15 atoms, 36 k-points): 6 s on 4 vCPUs (AMD EPYC).", "r²SCAN relaxation (15 atoms, 45 k-points, 6 steps): 5 s on 16 vCPUs (AMD EPYC).", "PBE0 relaxation (15 atoms, 36 k-points, 5 steps): 33 s on 16 vCPUs (AMD EPYC).", "r²SCAN single point with band energies, 2 runs (15 atoms, 45 k-points): 6 s (bands at 186 k-points) and 7 s (bands at 84 k-points) on 16 vCPUs.", "r²SCAN single point with band energies (15 atoms, 45 k-points, bands at 30 k-points): 11 s on 4 vCPUs (AMD EPYC).", "PBE0 single point with band energies (15 atoms, 72 k-points, bands at 9 k-points): 2.5 min on 16 vCPUs (Intel Xeon).", "Together these used 62 vCPU-minutes."]}}